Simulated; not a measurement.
{"formula": "Sr2Al6O11", "space_group": "Pnnm", "property": "Seebeck coefficient against doping and temperature", "of": {"carriers": "holes"}, "method": {"name": "Boltzmann equation at a constant relaxation time, on r²SCAN's bands with spin–orbit coupling", "program": "The DFT code and BoltzTraP2 26.3.1", "known_error": "In our only tests with gaps over 1 eV in r²SCAN, on three oxides and TiCoSb, whose gaps reach 2.2 eV, it fell short of all 14 measured coefficients, typically by a third. Our checks add no k-points between the lines that a note describes, so a value can occasionally be off by several times what they show, above all where many bands cross near an edge, as in a supercell."}, "notes": ["Each mass is that of one parabolic band with as many holes and the same conductivity or Seebeck coefficient.", "While one sign of carrier conducts, the coefficient depends on how the relaxation time changes with energy, and not on its length. The second set of values has scattering in proportion to the density of states, which in doped crystals missed measurements by more, nearly always falling short, and sometimes had the wrong sign.", "The highest power factor is sought among the dopings of 10¹⁷ to 10²¹ per cm³ that give the coefficient the carriers' own sign, and leave the Fermi level within 0.5 eV of the gap.", "Doping only moves the Fermi level in the static crystal's bands, which is crude at 10²¹ per cm³. Phonon drag and polarons are left out, and whether the crystal can be so doped or so heated isn't calculated.", "The remaining notes are on the crystal's structure and ground state.", "The gap in r²SCAN is typically 20 to 30% too narrow, by our tests."], "caution": "Some of these results are doubtful; see the notes after them.", "structure": {"cell": {"a": 4.883, "b": 21.936, "c": 8.404}, "sites": [["Sr", "4g", 0.0392, 0.1545, 0], ["Sr", "4g", 0.3818, 0.6386, 0], ["Al", "2a", 0, 0, 0], ["Al", "2c", 0, 0.5, 0], ["Al", "4e", 0, 0, 0.3331], ["Al", "8h", 0.0085, 0.4256, 0.321], ["Al", "8h", 0.1191, 0.286, 0.2054], ["O", "4g", 0.062, 0.2966, 0], ["O", "4g", 0.3294, 0.4551, 0], ["O", "4g", 0.3267, 0.0558, 0], ["O", "8h", 0.0033, 0.6537, 0.3187], ["O", "8h", 0.0246, 0.7843, 0.2629], ["O", "8h", 0.1504, 0.9513, 0.163], ["O", "8h", 0.1773, 0.5482, 0.1583]], "relaxed_in": "r²SCAN", "starting_structure": "a measured one from the Crystallography Open Database"}, "values": {"net_doping_per_cm3": [1e+18, 1e+19, 1e+20, 1e+21], "seebeck_coefficient_microvolt_per_K": {"300 K": [697, 499, 298, 77], "600 K": [713, 514, 314, 99], "900 K": [739, 541, 342, 140]}, "seebeck_coefficient_with_scattering_by_density_of_states_microvolt_per_K": {"300 K": [707, 508, 307, 78], "600 K": [712, 514, 313, 95], "900 K": [730, 531, 332, 123]}, "seebeck_coefficient_by_axis_microvolt_per_K": {"a": {"300 K": [694, 496, 295, 72], "600 K": [706, 508, 308, 90], "900 K": [723, 524, 325, 115]}, "b": {"300 K": [null, null, null, null], "600 K": [null, null, null, null], "900 K": [null, null, null, null]}, "c": {"300 K": [730, 531, 332, 120], "600 K": [759, 561, 362, 158], "900 K": [825, 626, 429, 242]}}, "conductivity_over_relaxation_time_1e18_per_ohm_m_s": {"300 K": [0.0022, 0.022, 0.22, 1.8], "600 K": [0.0014, 0.014, 0.14, 1.1], "900 K": [0.00099, 0.0099, 0.097, 0.78]}, "conductivity_over_relaxation_time_by_axis_1e18_per_ohm_m_s": {"a": {"300 K": [0.0061, 0.061, 0.6, 4.8], "600 K": [0.0037, 0.037, 0.37, 2.8], "900 K": [0.0025, 0.025, 0.24, 1.9]}, "b": {"300 K": [null, null, null, null], "600 K": [null, null, null, null], "900 K": [null, null, null, null]}, "c": {"300 K": [0.00057, 0.0057, 0.057, 0.56], "600 K": [0.00048, 0.0048, 0.048, 0.44], "900 K": [0.00046, 0.0046, 0.046, 0.44]}}, "fermi_level_below_the_valence_band_top_eV": {"300 K": [-0.18, -0.12, -0.05, 0.02], "600 K": [-0.38, -0.26, -0.14, 0.0], "900 K": [-0.59, -0.41, -0.23, -0.03]}, "conductivity_mass_in_electron_masses": {"300 K": [13, 13, 13, 16], "600 K": [20, 20, 20, 26], "900 K": [28, 29, 29, 36]}, "seebeck_mass_in_electron_masses": {"300 K": [4.8, 4.8, 4.7, 2.7], "600 K": [2.7, 2.7, 2.6, 1.8], "900 K": [2.2, 2.2, 2.2, 1.8]}, "highest_power_factor_over_relaxation_time_1e10_W_per_m_K2_s": {"300 K": 2.5, "600 K": 1.8, "900 K": 1.8}, "doping_at_that_power_factor_per_cm3": {"300 K": 3e+20, "600 K": 3e+20, "900 K": 5e+20}, "seebeck_coefficient_at_that_power_factor_microvolt_per_K": {"300 K": 197, "600 K": 204, "900 K": 201}, "gap_of_these_bands_eV": 4.93}, "ground_state": {"method": "r²SCAN", "program": "dft", "energy_above_hull_meV_per_atom": 0, "magnetic_order": "none"}, "notes_on_the_results": {"notes": ["The holes are so heavy that they may hop rather than move in bands, which the calculation assumes.", "The bands have a gap of 4.93 eV, against a gap of 4.93 eV without spin–orbit coupling.", "The sums count the calculated bands' states within 1.2 eV of the band edges, with BoltzTraP2's limit on the Fermi function's argument (fd._FD_XMAX) set to 60. For the second set, our script finds the mean squared velocity at each energy in bins of 0.005 meV, on up to eight randomly shifted k-meshes.", "BoltzTraP2 interpolated the bands from 378 k-points that symmetry leaves distinct, and misses further points near the edges by about 1 meV. The crystal's lattice planes lie up to 21.9 Å apart, so each k-point near a band edge was put on a line of 16 across the zone, at right angles to those planes. As a check, the sums were repeated with lines of half as many, and with a Fourier series that is smoother from one line to the next, each time with other random shifts. That changes the given tables of Seebeck coefficients and conductivities by 4% or less, with a coefficient's size taken as at least 86 μV/K and at most 500. Any that it changes by over 5%, or doesn't give, is null, as is an axis's coefficient wherever its conductivity is. So is any mass or power factor that rests on one, or itself changes by over 10%, or whose best doping isn't settled.", "The values without an axis are for grains of all orientations side by side. It can conduct under 5% as well along b as it does at best, so the coefficient there is of little use."]}, "run_times": {"this_property": ["r²SCAN+SOC single point with band energies, 3 runs (76 atoms, 12 k-points): from 84 s (bands at 18 k-points) to 3.0 min (bands at 51 k-points) on 16 vCPUs (AMD EPYC), summing to 6.8 min.", "r²SCAN+SOC single point with band energies, 3 runs (76 atoms, 12 k-points): from 12 min to 19 min (both of those: bands at 102 k-points) on 16 vCPUs (Intel Xeon), summing to 45 min.", "BoltzTraP2, band interpolation and Boltzmann transport, 3 runs (76 atoms, 39 bands): from 21 s (210 irreducible k-points) to 54 s (378 irreducible k-points) on 4 vCPUs (AMD EPYC), summing to 2.0 min.", "Together these used 14 vCPU-hours."]}}